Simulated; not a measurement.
{"formula": "Fe5Nb(PO4)6", "space_group": "P1", "property": "electric field gradients and quadrupole couplings", "method": {"name": "r²SCAN+U (U = 2.5 eV on Fe)", "program": "dft", "known_error": "In our tests on 74 crystals, none a known magnet or with a U, 83 quadrupole couplings lay typically 10% from the measured ones, but small ones can be far off, and in four salts with nearly degenerate d orbitals Fe's Mössbauer splittings were mostly 1.6 to 3 times too large."}, "notes": ["The gradients are for atoms at rest. Vzz is the tensor's principal value of largest size. A coupling is the size of eQVzz/h, for the isotope's tabulated quadrupole moment Q (Stone, IAEA, INDC(NDS)-0833, 2021). A site's number counts its element's sites in the structure's order.", "The gradients are those of the magnetic state, whose order, uneven filling of the orbitals or slight distortion can give a site a gradient or an asymmetry that the structure's symmetry forbids. Where it makes a site's atoms differ, the largest is given. An NQR line leaves out the hyperfine field of that order, which would split it.", "The remaining notes are on the crystal's structure and ground state.", "In our tests on oxides, the gap in r²SCAN with a U missed measured ones by 0.5 eV on average, and was about as often too wide as too narrow.", "r²SCAN+U can choose the wrong magnetic order, or give one to a crystal that really has none.", "With a U, an order of the d orbitals can distort a crystal far more than it really does."], "caution": "The crystal's structure or ground state is in some doubt; see the notes after the results.", "structure": {"cell": {"a": 8.463, "b": 8.536, "c": 8.539, "alpha": 60.67, "beta": 60.96, "gamma": 60.94}, "sites": [["Fe", "1a", 0, 0, 0], ["Fe", "1a", 0.1414, 0.1419, 0.1418], ["Fe", "1a", 0.3551, 0.3516, 0.3511], ["Fe", "1a", 0.4979, 0.4959, 0.4967], ["Fe", "1a", 0.6391, 0.6389, 0.6398], ["Nb", "1a", 0.8545, 0.8522, 0.8521], ["P", "1a", 0.0431, 0.4467, 0.7428], ["P", "1a", 0.2519, 0.9527, 0.5348], ["P", "1a", 0.4457, 0.7422, 0.0402], ["P", "1a", 0.5379, 0.249, 0.9537], ["P", "1a", 0.7439, 0.0409, 0.4454], ["P", "1a", 0.9533, 0.5343, 0.2507], ["O", "1a", 0.0561, 0.257, 0.9063], ["O", "1a", 0.0896, 0.9288, 0.7359], ["O", "1a", 0.1114, 0.5039, 0.3084], ["O", "1a", 0.1753, 0.9961, 0.3858], ["O", "1a", 0.2381, 0.4442, 0.5875], ["O", "1a", 0.2531, 0.9036, 0.0558], ["O", "1a", 0.3082, 0.1112, 0.5038], ["O", "1a", 0.3888, 0.1712, 0.9977], ["O", "1a", 0.4081, 0.7573, 0.552], ["O", "1a", 0.4454, 0.5849, 0.2326], ["O", "1a", 0.4911, 0.6783, 0.883], ["O", "1a", 0.5071, 0.3048, 0.1116], ["O", "1a", 0.5511, 0.4072, 0.7597], ["O", "1a", 0.5874, 0.234, 0.4423], ["O", "1a", 0.6104, 0.8151, 0.9859], ["O", "1a", 0.6799, 0.8828, 0.4907], ["O", "1a", 0.7409, 0.0875, 0.9304], ["O", "1a", 0.7567, 0.5489, 0.4069], ["O", "1a", 0.8148, 0.987, 0.6108], ["O", "1a", 0.8861, 0.4923, 0.6759], ["O", "1a", 0.9058, 0.0583, 0.2546], ["O", "1a", 0.9307, 0.7348, 0.0878], ["O", "1a", 0.9882, 0.6116, 0.8134], ["O", "1a", 0.998, 0.3855, 0.1747]], "relaxed_in": "r²SCAN+U (U = 2.5 eV on Fe)", "starting_structure": "a calculated one from the Materials Project"}, "values": {"sites": {"Fe1": {"Vzz_1e21_V_per_m2": 20.9, "asymmetry": 0.55}, "Fe2": {"Vzz_1e21_V_per_m2": 1.65, "asymmetry": 0.38}, "Fe3": {"Vzz_1e21_V_per_m2": 1.49, "asymmetry": 0.41}, "Fe4": {"Vzz_1e21_V_per_m2": 21.2, "asymmetry": 0.43}, "Fe5": {"Vzz_1e21_V_per_m2": 1.42, "asymmetry": 0.45}, "Nb": {"Vzz_1e21_V_per_m2": 1.72, "asymmetry": 0.57, "Vzz_axis": "at 12° to its shortest bond (to O)", "isotope": "93Nb", "quadrupole_coupling_size_MHz": 13.3, "highest_NQR_line_MHz": 2.16}, "P1": {"Vzz_1e21_V_per_m2": 3.86, "asymmetry": 0.37}, "P2": {"Vzz_1e21_V_per_m2": 2.99, "asymmetry": 0.36}, "P3": {"Vzz_1e21_V_per_m2": 3.71, "asymmetry": 0.49}, "P4": {"Vzz_1e21_V_per_m2": 3.02, "asymmetry": 0.33}, "P5": {"Vzz_1e21_V_per_m2": 3.86, "asymmetry": 0.42}, "P6": {"Vzz_1e21_V_per_m2": 2.83, "asymmetry": 0.37}, "O1": {"Vzz_1e21_V_per_m2": 9.65, "asymmetry": 0.65, "isotope": "17O", "quadrupole_coupling_size_MHz": 5.97, "highest_NQR_line_MHz": 1.67}, "O2": {"Vzz_1e21_V_per_m2": 9.25, "asymmetry": 0.48, "isotope": "17O", "quadrupole_coupling_size_MHz": 5.72, "highest_NQR_line_MHz": 1.65}, "O3": {"Vzz_1e21_V_per_m2": 10.3, "asymmetry": 0.12, "isotope": "17O", "quadrupole_coupling_size_MHz": 6.35, "highest_NQR_line_MHz": 1.9}, "O4": {"Vzz_1e21_V_per_m2": 9.99, "asymmetry": 0.09, "isotope": "17O", "quadrupole_coupling_size_MHz": 6.18, "highest_NQR_line_MHz": 1.85}, "O5": {"Vzz_1e21_V_per_m2": 9.61, "asymmetry": 0.68, "isotope": "17O", "quadrupole_coupling_size_MHz": 5.95, "highest_NQR_line_MHz": 1.66}, "O6": {"Vzz_1e21_V_per_m2": 9.66, "asymmetry": 0.69, "isotope": "17O", "quadrupole_coupling_size_MHz": 5.98, "highest_NQR_line_MHz": 1.66}, "O7": {"Vzz_1e21_V_per_m2": 10.3, "asymmetry": 0.12, "isotope": "17O", "quadrupole_coupling_size_MHz": 6.36, "highest_NQR_line_MHz": 1.9}, "O8": {"Vzz_1e21_V_per_m2": 10.0, "asymmetry": 0.11, "isotope": "17O", "quadrupole_coupling_size_MHz": 6.19, "highest_NQR_line_MHz": 1.85}, "O9": {"Vzz_1e21_V_per_m2": 9.61, "asymmetry": 0.56, "isotope": "17O", "quadrupole_coupling_size_MHz": 5.95, "highest_NQR_line_MHz": 1.69}, "O10": {"Vzz_1e21_V_per_m2": 9.55, "asymmetry": 0.65, "isotope": "17O", "quadrupole_coupling_size_MHz": 5.91, "highest_NQR_line_MHz": 1.66}, "O11": {"Vzz_1e21_V_per_m2": 10.2, "asymmetry": 0.17, "isotope": "17O", "quadrupole_coupling_size_MHz": 6.32, "highest_NQR_line_MHz": 1.89}, "O12": {"Vzz_1e21_V_per_m2": 10.3, "asymmetry": 0.13, "isotope": "17O", "quadrupole_coupling_size_MHz": 6.35, "highest_NQR_line_MHz": 1.9}, "O13": {"Vzz_1e21_V_per_m2": 9.61, "asymmetry": 0.55, "isotope": "17O", "quadrupole_coupling_size_MHz": 5.95, "highest_NQR_line_MHz": 1.7}, "O14": {"Vzz_1e21_V_per_m2": 9.55, "asymmetry": 0.66, "isotope": "17O", "quadrupole_coupling_size_MHz": 5.91, "highest_NQR_line_MHz": 1.65}, "O15": {"Vzz_1e21_V_per_m2": 9.17, "asymmetry": 0.06, "isotope": "17O", "quadrupole_coupling_size_MHz": 5.68, "highest_NQR_line_MHz": 1.7}, "O16": {"Vzz_1e21_V_per_m2": 10.2, "asymmetry": 0.17, "isotope": "17O", "quadrupole_coupling_size_MHz": 6.34, "highest_NQR_line_MHz": 1.89}, "O17": {"Vzz_1e21_V_per_m2": 9.34, "asymmetry": 0.57, "isotope": "17O", "quadrupole_coupling_size_MHz": 5.78, "highest_NQR_line_MHz": 1.64}, "O18": {"Vzz_1e21_V_per_m2": 9.64, "asymmetry": 0.59, "isotope": "17O", "quadrupole_coupling_size_MHz": 5.97, "highest_NQR_line_MHz": 1.69}, "O19": {"Vzz_1e21_V_per_m2": 9.14, "asymmetry": 0.11, "isotope": "17O", "quadrupole_coupling_size_MHz": 5.66, "highest_NQR_line_MHz": 1.69}, "O20": {"Vzz_1e21_V_per_m2": 10.2, "asymmetry": 0.17, "isotope": "17O", "quadrupole_coupling_size_MHz": 6.34, "highest_NQR_line_MHz": 1.89}, "O21": {"Vzz_1e21_V_per_m2": 9.65, "asymmetry": 0.67, "isotope": "17O", "quadrupole_coupling_size_MHz": 5.97, "highest_NQR_line_MHz": 1.67}, "O22": {"Vzz_1e21_V_per_m2": 9.3, "asymmetry": 0.49, "isotope": "17O", "quadrupole_coupling_size_MHz": 5.76, "highest_NQR_line_MHz": 1.66}, "O23": {"Vzz_1e21_V_per_m2": 9.26, "asymmetry": 0.09, "isotope": "17O", "quadrupole_coupling_size_MHz": 5.73, "highest_NQR_line_MHz": 1.72}, "O24": {"Vzz_1e21_V_per_m2": 9.99, "asymmetry": 0.09, "isotope": "17O", "quadrupole_coupling_size_MHz": 6.19, "highest_NQR_line_MHz": 1.85}}}, "ground_state": {"method": "r²SCAN+U", "program": "dft", "energy_above_hull_meV_per_atom": 26, "magnetic_order": "ferrimagnetic", "kind_of_order_is_decided_in_this_method": false}, "notes_on_the_results": {"notes": ["By Löwdin's projections, Nb's d orbitals hold 2.92 electrons, and dxy + dx²−y² − (dxz + dyz)/2 − dz² is 0.00, with z along the axis of Vzz. These counts move charge from anions to cations, so they compare only between sites with like neighbours, and to about 0.03 electron. A positive imbalance makes Vzz more positive, but uneven p orbitals, which aren't counted, often outweigh it.", "The remaining notes are on the crystal's structure and ground state.", "The crystal's structure is within 0.1 Å of space group R3.", "The crystal's relaxation began in space group R3 with 36 atoms in the primitive cell, and didn't keep that symmetry.", "The magnetic order is undecided, since the lowest states are too close to rank with confidence.", "The gap depends on the order: in r²SCAN+U and on the same k-points, another state, with opposed spins and no net moment, has a gap that is 0.05 eV wider.", "The electrons with a U may settle in several states, and this is the lowest that a search found in this cell."]}, "run_times": {"this_property": ["r²SCAN+U single point with electric field gradients (36 atoms, 144 k-points, spin-polarised): 5.5 min on 16 vCPUs (AMD EPYC).", "r²SCAN+U single point (36 atoms, 144 k-points, spin-polarised): 6.2 min on 16 vCPUs (AMD EPYC).", "Together these used 3.1 vCPU-hours."]}}